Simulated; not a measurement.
{"formula": "Pb2Mo(PO4)(P2O7)", "space_group": "P2_1/c", "property": "refractive index and optical absorption", "method": {"name": "r²SCAN+U by independent particles, moved to HSE06's gap, without excitons, local fields, phonons or spin–orbit coupling", "program": "dft", "known_error": "We have no test on magnets, and in our tests on 54 other crystals with direct gaps over 1.2 eV, it missed the refractive index measured below the gap by 3% on average."}, "notes": ["In a magnet one shift for all transitions is crude, and those within an ion's own shell, which colour many such crystals, are missing. With Pb, spin–orbit coupling could lower the edge by anything from almost nothing to about 1.2 eV, and no value from this spectrum is corrected for that. If p, d or f levels of Pb form a band edge, spin–orbit coupling mixes them, which can brighten a weak or forbidden transition, though not one that parity forbids, and can shrink the spread between polarisations.", "Spin–orbit coupling, which is left out, may change the gap and this spectrum.", "The onsets share the error of HSE06's gap. In our one test on a magnet of a 4d or 5d metal HSE06's gap was about 2 eV wider than the measured one, and in 44 magnetic insulators of 3d metals it missed by 0.7 eV on average.", "Coordinates of k are in the reciprocal axes of the conventional cell.", "The remaining notes are on the crystal's structure and ground state.", "The gap in r²SCAN+U may be too narrow, but a U on Mo or W can also open a gap in a crystal that is really a metal.", "r²SCAN+U can choose the wrong magnetic order, or give one to a crystal that really has none."], "caution": "Some of these results are doubtful; see the notes after them.", "values": {"refractive_index_at_long_wavelengths": 1.91, "electronic_permittivity": 3.64, "refractive_index_at_589_nm": 1.95, "refractive_index_at_589_nm_by_polarisation": {"along b": 1.93, "nearly perpendicular to the ab plane": 1.95, "at 3° from a": 1.97}, "birefringence_at_long_wavelengths": 0.03, "birefringence_at_589_nm": 0.033, "abbe_number": 31, "onset_of_direct_absorption_at_1_per_μm_eV": 4.09, "onset_above_band_gap_eV": 0.12, "onset_of_direct_absorption_at_10_per_μm_eV": 5.36, "direct_absorption_at_589_nm_per_μm": 0, "efficiency_of_an_ideal_solar_cell_0.5_μm_thick_by_direct_absorption_percent": 0.0}, "structure": {"cell": {"a": 6.584, "b": 7.077, "c": 20.091, "beta": 99.6}, "sites": [["Pb", "4e", 0.1697, 0.023, 0.2703], ["Pb", "4e", 0.1751, 0.1211, 0.5755], ["Mo", "4e", 0.4497, 0.6309, 0.6223], ["P", "4e", 0.0693, 0.1439, 0.9111], ["P", "4e", 0.3151, 0.6937, 0.4549], ["P", "4e", 0.3174, 0.5314, 0.2271], ["O", "4e", 0.0257, 0.1848, 0.4513], ["O", "4e", 0.13, 0.5526, 0.6256], ["O", "4e", 0.1741, 0.6715, 0.9113], ["O", "4e", 0.1797, 0.6789, 0.2522], ["O", "4e", 0.1814, 0.5057, 0.4656], ["O", "4e", 0.1869, 0.1441, 0.7037], ["O", "4e", 0.2227, 0.1809, 0.863], ["O", "4e", 0.3925, 0.7352, 0.026], ["O", "4e", 0.409, 0.6008, 0.1645], ["O", "4e", 0.4934, 0.516, 0.7194], ["O", "4e", 0.495, 0.6309, 0.4208]], "relaxed_in": "r²SCAN+U (U = 2.7 eV on Mo)", "starting_structure": "a measured one from the Crystallography Open Database"}, "ground_state": {"method": "r²SCAN+U", "program": "dft", "energy_above_hull_meV_per_atom": 0, "magnetic_order": "antiferromagnetic"}, "notes_on_the_results": {"notes": ["Every transition is moved down by 0.03 eV, which makes the least direct gap 4.00 eV, as in HSE06. The band gap in HSE06 is 3.97 eV, and without phonons nothing is absorbed between the two.", "The transition across r²SCAN+U's least direct gap, at a point near k = (0, 0.43, 0), is weak: its Kane energy 2|p|²/m is 0.02 eV, as a mean over polarisations. Several states lie at each end, and the Kane energy is summed over those at one end. The first transition at that point whose mean Kane energy is 1 eV or more lies 1.58 eV higher.", "Some polarisation reaches 1 per μm at 4.06 eV, and at 4.29 eV all of them do, a spread of 0.23 eV. The first polarisation lies at 44° from c and the last at 37° from c, 82° apart. In between, the strongest absorption falls back to 0.98 per μm, at 4.15 eV.", "Up to 11 eV, the mean ε₂, smoothed by 0.1 eV, has a peak of 4.8 at 7.4 eV.", "HSE06 can hold up moments and open a false gap in a compound of a 4d or 5d metal that is really a metal, as many ruthenates and molybdates are.", "The remaining notes are on the crystal's structure and ground state.", "The ground state's band edges weren't searched for again with spin–orbit coupling, so its gap with that may be too wide."]}, "run_times": {"this_property": ["HSE06 single point with band energies (68 atoms, 9 k-points, bands at 3 k-points, spin-polarised): 3.3 min on 32 vCPUs (Intel Xeon).", "PBEsol+U single point (68 atoms, 4 k-points, spin-polarised): 40 s on 4 vCPUs (Intel Xeon).", "HSE06 single point (68 atoms, 9 k-points, spin-polarised): 51 s on 32 vCPUs (AMD EPYC).", "r²SCAN+U single point with independent-particle optics (68 atoms, 48 k-points, 12-point k-mesh for the optics, 464 bands, k·p interpolation between the k-points, spin-polarised): 5.5 min on 16 vCPUs (Intel Xeon).", "r²SCAN+U single point with independent-particle optics (68 atoms, 48 k-points, 1 k-point for the optics, 135 empty bands, spin-polarised): 8.7 min on 16 vCPUs (Intel Xeon).", "Together these used 6.1 vCPU-hours."]}}